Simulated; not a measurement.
{"formula": "Sr14Sn3As12", "space_group": "R3", "property": "large polarons", "method": {"name": "r²SCAN+rVV10, by Fröhlich's model and Feynman's solution of it, from the band masses, the Born charges and the vibrations at Γ, with the response to a field in r²SCAN", "program": "dft", "known_error": "In our tests on six simple semiconductors and halides, the electrons' coupling lay within 20% of the value that follows from measurements in five (listed by Devreese, arXiv:cond-mat/0004497) and was half of it in CuCl (whose measured phonon we took from memory), and holes, edges of d or f bands and compounds of Pb, Bi or Po weren't tested."}, "notes": ["Spin–orbit coupling is left out. Where an edge is made of the levels of Sn or As, other than s levels, it can change that carrier's mass severalfold, and the other values change with the mass.", "Masses are in electron masses, at the polar phonons' energy from each band edge, and α is the Fröhlich coupling. The model leaves out short-range forces, which can trap a carrier whatever its α.", "Here k is in the reciprocal vectors of the cell that is given.", "The remaining notes are on the crystal's structure and ground state.", "The gap in r²SCAN+rVV10 is typically 20 to 30% too narrow, by our tests."], "caution": "Some of these results are doubtful; see the notes after them.", "structure": {"cell": {"a": 13.058, "c": 17.267}, "sites": [["Sr", "3a", 0, 0, 0], ["Sr", "3a", 0, 0, 0.2139], ["Sr", "9b", 0.0423, 0.4435, 0.8244], ["Sr", "9b", 0.046, 0.5951, 0.5825], ["Sr", "9b", 0.0476, 0.5972, 0.0881], ["Sr", "9b", 0.0721, 0.4771, 0.3423], ["Sn", "3a", 0, 0, 0.4011], ["Sn", "3a", 0, 0, 0.5653], ["Sn", "3a", 0, 0, 0.792], ["As", "9b", 0.1605, 0.7094, 0.768], ["As", "9b", 0.1671, 0.4629, 0.0086], ["As", "9b", 0.1694, 0.7205, 0.2627], ["As", "9b", 0.1705, 0.4564, 0.5278]], "relaxed_in": "r²SCAN+rVV10", "starting_structure": "a calculated one from the Materials Project"}, "values": {"electron_frohlich_coupling": 1.53, "electron_polaron_binding_meV": 32, "electron_polaron_mass_m_e": 1.7, "hole_frohlich_coupling": null, "hole_polaron_binding_meV": null, "hole_polaron_mass_m_e": null, "mean_longitudinal_polar_phonon_meV": 21}, "ground_state": {"method": "r²SCAN+rVV10", "program": "dft", "energy_above_hull_meV_per_atom": 0, "magnetic_order": "none"}, "notes_on_the_results": {"notes": ["ε∞ is 9.46 and ε₀ is 19.9, and 1/ε∞ − 1/ε₀, as a mean over directions, is 0.0554. The longitudinal polar modes that screen most lie between 12 and 27 meV.", "Electrons, at a point near k = (0.01, 0.03, 0.76): the conductivity mass is 1.2, and α uses ⟨√m⟩² = 1.1. Summed over the polar modes, α is 1.53, and with a mean phonon of 21 meV the length √(ħ/2mω) is 12.7 Å. The polaron is bound by 32.3 meV, and its mass is 1.7.", "Holes, at a point near k = (0.32, −0.17, 0.69): the conductivity mass is 2.1, and α uses ⟨√m⟩² = 2.6. Summed over the polar modes, α is 2.28, and with a mean phonon of 21 meV the length √(ħ/2mω) is 8.5 Å. The polaron is bound by 48.9 meV, and its mass is 4.0. With the band's anisotropy, the coupling adds to the polaron's mass, to first order, as α = 3.37 would in a round band. By direction and band, the masses run from about 0.71 to 9.0 or more, so one mass stands for them only roughly. The band is no ellipsoid, and by a rough estimate its warping could change the polaron's mass by over a fifth. None of these numbers for the holes counts as a value, since in r²SCAN+rVV10 another valley, or a flat stretch of the band, lies within 0.05 eV of their edge, and the model leaves that out.", "Each band within 0.12 eV of an edge is calculated out to 0.4 Å⁻¹ from it, and interpolated smoothly between the calculated directions. The conductivity mass is from the carriers' mean squared speed in those bands, by Boltzmann's weights. Their kT is set to two fifths of the phonons' energy, so that a parabolic band's current would be carried at that energy.", "For the coupling and the range of masses, a band is taken as a parabola in each direction, which understates α and the polaron's mass where it flattens further out. Where it doesn't reach the phonons' energy, the parabola is fitted where it comes nearest to that, and is rough. In the coupling, a split-off band counts by its Boltzmann factor at 300 K, or is left out if it's over 0.04 eV away and flat in some direction. A polaron's mass is the conductivity mass times the factor that Feynman's whole solution gives for the ellipsoid that best fits its band.", "With so narrow a calculated gap, ε∞ and a light band's mass can be far off, and the polarons' values with them."]}, "run_times": {"this_property": ["r²SCAN+rVV10 finite-difference Γ-point phonons with their ground state (29 atoms, 32 k-points): 21 min on 16 vCPUs (AMD EPYC).", "r²SCAN DFPT permittivity and Born charges with their ground state (29 atoms, 32 k-points, further k-points of its own for the field's response): 2.6 min on 16 vCPUs (AMD EPYC).", "r²SCAN+rVV10 single point with band energies, 4 runs (29 atoms, 3×3×3 k-mesh): from 19 s (bands at 1 k-point) to 7.3 min (bands at 393 k-points) on 16 vCPUs (Intel Xeon), summing to 12 min.", "Together these used 9.5 vCPU-hours."]}}